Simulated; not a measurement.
{"formula": "Ti2CrPt2CuAl2", "space_group": "P-4m2", "property": "orbital make-up of the electronic states", "method": {"name": "r²SCAN, with Löwdin's projections of the states", "program": "our DFT code", "known_error": "In our tests on 61 crystals, our DFT code and VASP agreed within 0.05 eV on a centre and 1 point on a share nine times in ten, but another choice of orbitals often changes a share by 10 to 60% of itself, and typically moves a centre by 0.1 eV, or by 0.3 for an early metal's d and 0.7 for a metal's p."}, "notes": ["Our DFT code projects the states on free atoms' orbitals, made orthogonal by Löwdin's method, and our own script averages over energy, so counts and shares are approximate.", "A shell's centre is the mean energy of the middle 80% of its filled states, over all its element's atoms, and its marks are the means around their 10% and 90% points. Its count includes its share of the bonds, so a formally empty shell has one too.", "Energies are from the Fermi level, and states are counted down to −12 eV, or −17 for Ti 3d, Cr 3d and Al 3p. A shell may have gaps between its marks, so its centre is a mean and needn't be a level. Weight in a distant band can pull a mark far out, and the centre too.", "Densities of states are of both spins, and are converged to about 5%, except beside narrow peaks and in dips. Those at the Fermi level are averaged over about 0.1 eV, so beside a steep edge they take in its tail.", "The rest of the states lies in shells that aren't named, such as most elements' outer s, or in no orbital, as between the atoms. Most metals' empty p shells aren't projected on, so their neighbours' counts and shares take in part of that weight.", "These states are calculated without spin–orbit coupling, which would split Pt 5d.", "The remaining notes are on the crystal's structure and ground state.", "r²SCAN puts the magnetic metals Cr, Fe and Co too low in energy beside many of their compounds, so one that has been made can seem unstable, most of all where that element is among its competing phases."], "caution": "The crystal's structure or ground state is in some doubt; see the notes after the results.", "values": {"filled_shells": {"Ti 3d": {"electrons_per_atom": 2.9, "centre_eV": -2.54, "lower_mark_eV": -5.8, "upper_mark_eV": -0.5}, "Cr 3d": {"electrons_per_atom": 5.4, "centre_eV": -1.21, "lower_mark_eV": -4.0, "upper_mark_eV": -0.3}, "Pt 5d": {"electrons_per_atom": 8.9, "centre_eV": -4.75, "lower_mark_eV": -6.0, "upper_mark_eV": -2.8}, "Cu 3d": {"electrons_per_atom": 9.7, "centre_eV": -3.61, "lower_mark_eV": -4.9, "upper_mark_eV": -2.5}, "Al 3p": {"electrons_per_atom": 2.6, "centre_eV": -3.85, "lower_mark_eV": -6.9, "upper_mark_eV": -1.2}}, "states_at_the_fermi_level_per_eV_per_atom": 0.35, "mean_states_per_eV_per_atom_in_ranges_from_the_fermi_level": {"−1.5 to 0 eV": 0.71, "−0.3 to 0 eV": 0.43, "0 to 0.3 eV": 0.36, "0 to 1.5 eV": 0.74}, "shares_at_the_fermi_level_percent": {"Ti 3d": 34, "Cr 3d": 28, "Pt 5d": 13, "Al 3p": 11, "Cu 3d": 3, "the rest": 11}, "states_at_the_fermi_level_per_eV_per_atom_of_its_element": {"Ti 3d": 0.47, "Cr 3d": 0.78, "Pt 5d": 0.17, "Cu 3d": 0.09, "Al 3p": 0.15}}, "structure": {"cell": {"a": 4.284, "c": 6.147}, "sites": [["Ti", "2g", 0, 0.5, 0.2437], ["Cr", "1a", 0, 0, 0], ["Pt", "1b", 0.5, 0.5, 0], ["Pt", "1d", 0, 0, 0.5], ["Cu", "1c", 0.5, 0.5, 0.5], ["Al", "2g", 0, 0.5, 0.75]], "relaxed_in": "r²SCAN", "starting_structure": "a calculated one from the Open Quantum Materials Database"}, "ground_state": {"method": "r²SCAN", "program": "our DFT code", "energy_above_hull_meV_per_atom": 52, "magnetic_order": "antiferromagnetic"}, "notes_on_the_results": {"notes": ["Within 1.5 eV of the Fermi level the density of states, per eV and atom and averaged over about 0.1 eV, is highest (1.39) at +1.20 eV. Within 1.5 eV of the Fermi level it is lowest (0.31) at +0.45 eV.", "The remaining notes are on the crystal's structure and ground state.", "Only some starts reach its moments, and DFT often gives such a metal moments that the real one lacks, so this one's may not be real."]}, "run_times": {"this_property": ["Our DFT code, r²SCAN single point with density of states (16 atoms, 192 k-points, 1,350-point k-mesh for the density of states, spin-polarised): 59 s on 16 vCPUs (AMD EPYC)."]}}